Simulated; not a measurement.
{"formula": "ZnMo2O7", "space_group": "P2_1", "property": "point defect", "of": {"defect": "O vacancy", "site": ["O", "2a", 0.2543, 0.7882, 0.409]}, "method": {"name": "HSE06 supercell at one k-point, with the atoms held where r²SCAN left them after a search in PBEsol, and corrected for its size", "program": "VASP 6.6.1, with our DFT code for the band gap and the permittivities, and pydefect 0.10.1 for the correction", "known_error": "Seven anion vacancies' levels were 0.5 eV from measured ones on average."}, "notes": ["Charges from +2 to −2 were calculated, in a supercell of 60 atoms whose images lie 9.8 Å apart. There, at one mean-value k-point, away from Γ, VASP relaxed 14 defect structures with PBEsol, and then, with r²SCAN, the best at each charge that the defect held. A relaxation stops, often at its first step in the second functional, once it is predicted to gain under 4 meV more in the first or 8 meV in the second, and that gain is counted. One that runs out of steps may have up to 50 meV left. The size correction (after Kumagai and Oba) uses a static permittivity of 6.3 to 8.3 by axis. Of two sites it is on the one that is lowest at a charge of +2, by 1.13 eV in PBEsol. Its other charges were started only there, and on another site its levels may differ. Of the seven sites that O has, only three were calculated.", "Only the nearest neighbours are listed, so longer bonds may be left out.", "In such a compound of Mo, HSE06's gap may be too wide as well as too narrow, and the levels' depths err with it.", "The remaining notes are on the crystal's structure and ground state.", "In a wide-gap oxide of Ti, V, Nb, Ta, Mo or W, the gap in r²SCAN is typically 0 to 15% below the measured edge of absorption, by our tests."], "caution": "Some of these results are doubtful; see the notes after them.", "structure": {"cell": {"a": 5.303, "b": 8.843, "c": 7.757, "beta": 84.76}, "sites": [["Zn", "2a", 0.148, 0, 0.3988], ["Mo", "2a", 0.3249, 0.4749, 0.8893], ["Mo", "2a", 0.3853, 0.6155, 0.3385], ["O", "2a", 0.0248, 0.5058, 0.8195], ["O", "2a", 0.1965, 0.4894, 0.4658], ["O", "2a", 0.2543, 0.7882, 0.409], ["O", "2a", 0.3099, 0.0889, 0.5983], ["O", "2a", 0.4023, 0.2853, 0.8654], ["O", "2a", 0.3266, 0.5333, 0.1191], ["O", "2a", 0.4558, 0.0772, 0.244]], "relaxed_in": "r²SCAN", "starting_structure": "a calculated one from the Alexandria database"}, "values": {"host_band_gap_eV": 4.85, "stable_charges": [2, 1, 0], "transition_levels": [{"charges": "+2/+1", "above_valence_band_eV": 2.8, "below_conduction_band_eV": 2.05}, {"charges": "+1/0", "above_valence_band_eV": 3.59, "below_conduction_band_eV": 1.27}]}, "ground_state": {"method": "r²SCAN", "program": "our DFT code", "energy_above_hull_meV_per_atom": 52, "magnetic_order": "none"}, "notes_on_the_results": {"notes": ["From another starting structure this defect rearranged the whole cell, so a lower form exists, its energies are upper limits, and its levels may be wrong.", "VASP then ran HSE06 on three of the defect's structures and on the perfect cell, with the atoms held. Those are the states that were stable in r²SCAN or might become so, and the hybrid hasn't tested any other charge. The valence-band top is the perfect cell's highest level, moved by r²SCAN's step from its k-point to the true top, and the gap of 4.9 eV is HSE06's by our DFT code.", "As the Fermi level rises through the gap, the defect's charge goes from +2 to +1, then 0. (+2/+1) lies 2.80 eV above the valence-band top and 2.05 eV below the conduction-band bottom. (+1/0) lies 3.59 eV above the valence-band top and 1.27 eV below the conduction-band bottom. No negative state was found to be stable in the gap.", "Counting from the valence-band top, the study from r²SCAN's energies, in the same gap, has (+2/+1) at 2.86 eV; (+1/0) at 3.49 eV.", "At a charge of +2, one O atom nearby moves 1.2 Å, to lie between two empty sites, and then has 1 Mo at 1.70 Å, while 2 other O atoms move 0.6 to 0.9 Å. At a charge of +1, with one unpaired electron and 78% of the atoms' spin on one Mo, one O atom nearby moves 1.1 Å, to lie between two empty sites, and then has 1 Mo at 1.74 Å and 1 Zn at 2.07 Å, while one other O atom moves 0.7 Å towards the site. At a charge of 0, one O atom nearby moves 1.0 Å, to lie between two empty sites, and then has 1 Mo at 1.74 Å and 1 Zn at 1.98 Å, while one other O atom moves 0.5 Å towards the site.", "At a charge of +1, HSE06 leaves a force of 1.0 eV/Å, net of any in the perfect cell, on an atom, so that state might gain up to some tenths of an eV by relaxing.", "It didn't settle on every site, so a lower one may have been missed.", "The remaining notes are on the crystal's structure and ground state.", "The crystal's relaxation moved far from the starting structure."]}, "run_times": {"this_property": ["Our DFT code, r²SCAN single point (20 atoms, 36 k-points): 18 s on 4 vCPUs (AMD EPYC).", "Our DFT code, HSE06 single point with band energies (20 atoms, 20 k-points, bands at 4 k-points): 2.8 min on 16 vCPUs (Intel Xeon).", "Our DFT code, r²SCAN single point with band energies (20 atoms, 60 k-points, bands at 4 k-points): 26 s on 4 vCPUs (AMD EPYC).", "Our DFT code, r²SCAN DFPT Γ-point phonons, permittivity and Born charges with their ground state (20 atoms, 36 k-points, further k-points of its own for the field's response): 78 s on 16 vCPUs (AMD EPYC).", "pydefect, finite-size charge corrections, 16 runs: 2 to 3 s each on 4 vCPUs (AMD EPYC), summing to 45 s.", "Its runs, timed or not, include those on the perfect crystal, and the semilocal search for the defect's structures."]}}